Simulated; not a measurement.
{"formula": "La8PtCu2", "space_group": "C2/m", "property": "orbital make-up of the electronic states", "method": {"name": "r²SCAN, with Löwdin's projections of the states", "program": "our DFT code", "known_error": "In our tests on 61 crystals, our DFT code and VASP agreed within 0.05 eV on a centre and 1 point on a share nine times in ten, but another choice of orbitals often changes a share by 10 to 60% of itself, and typically moves a centre by 0.1 eV, or by 0.3 for an early metal's d and 0.7 for a metal's p."}, "notes": ["Our DFT code projects the states on free atoms' orbitals, made orthogonal by Löwdin's method, and our own script averages over energy, so counts and shares are approximate.", "A shell's centre is the mean energy of the middle 80% of its filled states, over all its element's atoms, and its marks are the means around their 10% and 90% points. Its count includes its share of the bonds, so a formally empty shell has one too.", "Energies are from the Fermi level, and states are counted down to −12 eV, or −17 for La 5d. A shell may have gaps between its marks, so its centre is a mean and needn't be a level. Weight in a distant band can pull a mark far out, and the centre too.", "Densities of states are of both spins, and are converged to about 5%, except beside narrow peaks and in dips. Those at the Fermi level are averaged over about 0.1 eV, so beside a steep edge they take in its tail.", "The rest of the states lies in shells that aren't named, such as most elements' outer s, or in no orbital, as between the atoms. Most metals' empty p shells aren't projected on, so their neighbours' counts and shares take in part of that weight.", "The d shell of La is wide enough to take in part of the neighbours' states, so its weight in the filled states and at the Fermi level can be too high.", "The f shell of La is empty in the free atom, so its count is mixed in from other states, and its weight in the filled states and at the Fermi level depends much on the projection.", "These states are calculated without spin–orbit coupling, which would split Pt 5d."], "structure": {"cell": {"a": 18.622, "b": 5.196, "c": 6.954, "beta": 100.96}, "sites": [["La", "4i", 0.0872, 0, 0.4416], ["La", "4i", 0.1669, 0, -0.0296], ["La", "4i", 0.3007, 0, 0.6519], ["La", "4i", 0.4664, 0, 0.2077], ["Pt", "2a", 0, 0, 0], ["Cu", "4i", 0.3104, 0, 0.2495]], "relaxed_in": "r²SCAN", "starting_structure": "a calculated one from the Alexandria database"}, "values": {"filled_shells": {"La 5d": {"electrons_per_atom": 2.3, "centre_eV": -1.34, "lower_mark_eV": -3.6, "upper_mark_eV": -0.3}, "La 4f": {"electrons_per_atom": 0.1, "centre_eV": -1.23, "lower_mark_eV": -3.5, "upper_mark_eV": -0.1}, "Pt 5d": {"electrons_per_atom": 8.9, "centre_eV": -3.54, "lower_mark_eV": -3.8, "upper_mark_eV": -2.9}, "Cu 3d": {"electrons_per_atom": 9.6, "centre_eV": -3.21, "lower_mark_eV": -3.3, "upper_mark_eV": -3.1}}, "states_at_the_fermi_level_per_eV_per_atom": 0.88, "mean_states_per_eV_per_atom_in_ranges_from_the_fermi_level": {"−1.5 to 0 eV": 1.02, "−0.3 to 0 eV": 0.92, "0 to 0.3 eV": 0.93, "0 to 1.5 eV": 1.47}, "shares_at_the_fermi_level_percent": {"La 5d": 73, "La 4f": 9, "Pt 5d": 2, "Cu 3d": 2, "the rest": 15}, "states_at_the_fermi_level_per_eV_per_atom_of_its_element": {"La 5d": 0.88, "La 4f": 0.11, "Pt 5d": 0.19, "Cu 3d": 0.092}}, "ground_state": {"method": "r²SCAN", "program": "our DFT code", "energy_above_hull_meV_per_atom": 39, "magnetic_order": "none"}, "notes_on_the_results": {"notes": ["Within 1.5 eV of the Fermi level the density of states, per eV and atom and averaged over about 0.1 eV, is highest (2.27) at the upper end of that range. Within 1.5 eV of the Fermi level it is lowest (0.86) at −0.05 eV."]}, "run_times": {"this_property": ["Our DFT code, r²SCAN single point with density of states (11 atoms, 245 k-points, 1,690-point k-mesh for the density of states): 99 s on 16 vCPUs (AMD EPYC)."]}}